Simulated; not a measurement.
{"step": "(Cp)* + O* → cyclo[CCHCHCHCH]* + OH*", "abbreviations": {"Cp": "cyclopentadienyl, C5H5"}, "face": "Mo(321)", "about": "Part of a network of reactions for the thermal atomic layer deposition of Mo on itself. The slab was cut from the crystal at rev-vdW-DF2's lattice (a = 3.149 Å), and is 8.2 Å thick, with its lowest 45% of atoms held. It has narrow (110) terraces, between close-packed steps. In rev-vdW-DF2's tests of this slab with Cl, CO and an adatom, a finer k-mesh than the energies' moved an energy of adsorption by up to 0.02 eV (0.9%), a wider cell (where the site was the same) by 0.010 eV (0.5%), and more held layers by 0.007 eV (0.4%), where the percentages are of those energies' mean size.", "method": "Plane-wave PAW DFT in our DFT code. rev-vdW-DF2 made the structures and vibrations, from starts that learned potentials proposed, and r²SCAN+rVV10, optB88-vdW and RPBE are single points on those structures. optB88-vdW is close kin to rev-vdW-DF2, so their agreement shows little, and RPBE has no dispersion, so it binds large fragments too weakly. A star marks what is adsorbed. Each fragment is alone in its cell on a clean face, where a film that grows is crowded and rough. Energies are electronic, with no zero-point energy unless they say so. The slab is Mo66, with its lowest 30 atoms held, in a cell of 1.11 nm² by 25 Å, with a dipole correction. Its k-mesh is 2×2 shifted for structures and 3×3 for energies, which are extrapolated from a Gaussian smearing of 0.2 eV. Each energy had a search for lower electronic states. rev-vdW-DF2's also tested for a magnet, and the other methods have spin only where it found one. Wavenumbers are with the slab held still, so by the reduced mass the stretch of a bond to one of its atoms is too low, by up to about half where that atom is much the lighter. Reactants and products are each at their lowest found, and apart, from runs that aren't among those timed here. Atoms count as bonded within 1.22 times the sum of their covalent radii plus 0.1 Å, and hollows of different stacking aren't told apart.", "search": "The learned potential PET-MAD began 18 scans and 40 guesses with the bonds half made, and refined the lowest, which it also tried at 24 other places. Another learned potential climbed from 32 copies of the lowest tops. DFT tried 2 of the lowest paths, and a lower one may exist. Moves between sites and conformers are taken to be faster than the step. One calculator jumped between all these structures, which is the likely cause of any warning on its trajectory's energy.", "known_errors": ["Against 15 barriers of small molecules on Ru, Rh, Ir and NiAl, derived from measurements (three are those of functionals that match molecular beams, one of them RPBE), the mean absolute error was 0.41 eV (46% of the mean size) in rev-vdW-DF2, 0.50 (55%) in r²SCAN+rVV10, 0.35 (39%) in optB88-vdW and 0.16 (18%) in RPBE. On average rev-vdW-DF2 put the 7 from the gas 0.56 eV (77%) too low, the 5 splittings on the surface 0.29 eV (31%) too low and the 3 recombinations 0.28 eV (22%) too high. In rev-vdW-DF2, 29 differences between them of over 0.2 eV (0.87 on average) were 58% off, and 86% had the right sign. So rev-vdW-DF2 missed our pass mark (0.2 eV and 25%, with differences under 50% off and 85% right in sign). RPBE met it. Trends between faces are barely tested. No measured case had a halogen, a precursor or a large ligand, or was on Mo or a silicide.", "A random 162 steps were searched again on PET-MAD alone, about three times as hard and from another seed. In rev-vdW-DF2 its top was over 0.1 eV lower (about 14% of a typical barrier) in 24, and that much higher in 11. Only 10 of the lower ones were converged saddles that lead to the products, and those were at most 0.5 eV lower.", "As a test of the program alone, VASP made r²SCAN+rVV10 single points on the same structures for 1099 steps of smaller fragments without spin. Its barriers differed from our DFT code's by a mean 0.004 eV (0.6% of their mean size), and by at most 0.03."], "outcome": "The top is a saddle that was converged on DFT's forces, with a negative curvature along its mode. DFT relaxations from its two sides gave the structures before and after it. Those could stop at 0.05 eV/Å, so either may be a shelf and no true minimum.", "top_above_the_reactants_eV": {"rev-vdW-DF2": 1.18, "r²SCAN+rVV10": 1.25, "optB88-vdW": 1.21, "RPBE": 1.09, "range": "0.16 eV, 14% of their mean size (0.07 eV without RPBE)"}, "reaction_energy_eV": {"rev-vdW-DF2": 0.5, "r²SCAN+rVV10": 0.5, "optB88-vdW": 0.49, "RPBE": 0.38, "range": "0.12 eV, 26% of their mean size (0.01 eV without RPBE)", "signs": "agree"}, "rates": {"about": "By transition-state theory, at kT/h over the highest in free energy of the top and the two sides, with no tunnelling, diffusion or count of equivalent paths. Where two fragments meet, a constant is per site, and is to be multiplied by both coverages. The adsorbate's atoms vibrate harmonically on a rigid slab, with imaginary modes and those under 50 cm⁻¹ raised to that, which understates the entropy of what is loosely bound.", "°C": [200, 300, 400], "forward": {"rev-vdW-DF2_zero_point_change_to_the_top_eV": -0.12, "rev-vdW-DF2_prefactor_over_the_top_at_300_°C_per_s": "4.2e+12", "log10_rate_constant_per_s": {"rev-vdW-DF2": [1.3, 3.3, 4.7], "r²SCAN+rVV10": [0.5, 2.7, 4.2], "optB88-vdW": [0.9, 3.0, 4.5], "RPBE": [2.3, 4.1, 5.4], "range": [1.8, 1.4, 1.2], "range_without_RPBE": [0.8, 0.6, 0.5]}}, "backward": {"rev-vdW-DF2_zero_point_change_to_the_top_eV": -0.12, "rev-vdW-DF2_prefactor_over_the_top_at_300_°C_per_s": "4.6e+12", "log10_rate_constant_per_s": {"rev-vdW-DF2": [6.7, 7.8, 8.5], "r²SCAN+rVV10": [5.9, 7.1, 7.9], "optB88-vdW": [6.2, 7.3, 8.2], "RPBE": [6.4, 7.5, 8.3], "range": [0.8, 0.7, 0.6], "range_without_RPBE": [0.8, 0.7, 0.6]}}}, "in_rev-vdW-DF2": {"apart": {"(Cp)*": "C to 1 Mo (×4); C to 2 Mo", "O*": "O to 3 Mo", "cyclo[CCHCHCHCH]*": "C to 2 Mo; C to 1 Mo (×4)", "OH*": "O to 2 Mo"}, "along_the_path": {"before": {"eV_against_the_top_on_the_structures_mesh": -1.08, "parting_C7–H8_Å": 1.1, "forming_H8–O11_Å": 2.25, "bonded": "C to 1 Mo (×4); C to 2 Mo; O to 2 Mo"}, "top": {"eV_against_the_top_on_the_structures_mesh": 0.0, "parting_C7–H8_Å": 1.55, "forming_H8–O11_Å": 1.2, "bonded": "C to 1 Mo (×4); C to 2 Mo; H to 1 Mo; O to 2 Mo"}, "after": {"eV_against_the_top_on_the_structures_mesh": -0.55, "parting_C7–H8_Å": 2.97, "forming_H8–O11_Å": 0.97, "bonded": "C to 1 Mo (×4); C to 2 Mo; O to 2 Mo"}}, "at_the_top": {"bonds_to_the_slab_Å": {"C1–Mo(s)": [2.39], "C3–Mo(s)": [2.39], "C5–Mo(s)": [2.33], "C7–Mo(s)": [2.24, 2.29], "H8–Mo(s)": [1.99], "C9–Mo(s)": [2.34], "O11–Mo(s)": [1.99, 2.08]}, "own_bonds_Å": {"C1–C3": 1.43, "C3–C5": 1.43, "C5–C7": 1.45, "C1–C9": 1.43, "C7–C9": 1.45, "H8–O11": 1.2}, "bader_charge_e": -1.43, "bader_charges_e": {"C1": -0.14, "C3": -0.14, "C5": -0.15, "C7": -0.46, "C9": -0.13, "O11": -1.1}, "work_function_eV": {"clean": 4.45, "with_it": 4.29}, "d_band_centre_of_the_bonded_atoms_when_clean_eV": -0.15, "largest_move_of_a_slab_atom_Å": 0.24, "wavenumbers_cm-1": "1367i 71 117 157 180 278 329 354 427 535 576 614 783 788 816 822 841 867 930 994 1015 1041 1093 1175 1272 1312 1365 1384 1568 3106 3112 3124 3130", "structure_Å": "C1 0.00 0.00 2.34; H2 -0.19 1.06 2.49; C3 -0.95 -1.06 2.49; H4 -2.00 -0.94 2.77; C5 -0.28 -2.29 2.25; H6 -0.73 -3.28 2.34; C7 1.11 -2.02 1.93; H8 2.26 -3.04 2.04; C9 1.26 -0.58 2.02; H10 2.19 -0.04 1.87; O11 3.04 -3.85 1.61; Mo(s) -0.14 -1.13 0.24; Mo(s) 1.88 -3.03 0.09; Mo(s) 3.86 -4.89 0.12"}}, "run_times": ["a search for a fragment's poses with the learned potential PET-MAD (76 atoms): 343 s on 16 vCPUs (Intel Xeon).", "a search for a step's saddles with the learned potential PET-MAD (77 atoms): 1,246 s on 16 vCPUs (AMD EPYC).", "rev-vdW-DF2 search for a saddle and its ends in our DFT code, with the learned potential PET-MAD choosing the steps (77 atoms): 590 s on 16 vCPUs (AMD EPYC).", "rev-vdW-DF2 relaxation of a slab in our DFT code (66 atoms): 29 s on 16 vCPUs (AMD EPYC).", "rev-vdW-DF2 single point on a slab in our DFT code, with a search for lower electronic states, 3 runs (66 to 77 atoms): 16 to 309 s each on 16 vCPUs (AMD EPYC).", "r²SCAN+rVV10 single point on a slab in our DFT code, with a search for lower electronic states, 2 runs (66 to 77 atoms): 117 to 362 s each on 16 vCPUs (AMD EPYC, Intel Xeon).", "optB88-vdW single point on a slab in our DFT code, with a search for lower electronic states, 2 runs (66 to 77 atoms): 36 to 97 s each on 16 vCPUs (AMD EPYC).", "RPBE single point on a slab in our DFT code, with a search for lower electronic states, 2 runs (66 to 77 atoms): 34 to 79 s each on 16 vCPUs (AMD EPYC).", "searches for saddles and their ends with a learned potential, and not DFT (77 atoms): 22 s on one shared H100.", "rev-vdW-DF2 force constants of an adsorbate by finite differences in our DFT code, 2 runs (77 atoms): 378 to 852 s each on 16 vCPUs (AMD EPYC)."]}